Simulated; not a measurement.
{"formula": "Ti2MnFe", "space_group": "Fm-3m", "property": "optical response and colour of a metal", "method": {"name": "r²SCAN", "program": "dft", "known_error": "In our tests on 21 metals, its reflectance near 633 nm missed the measured one by 4 percentage points in the median, but by 19 to 28 in copper, TiN and AuAl₂, and in an earlier test by 38 in VN."}, "notes": ["The spectrum is that of independent particles, without local fields or spin–orbit coupling. The free electrons' damping isn't calculated, but taken as 0.1 eV. The transitions between bands are smeared by 0.1 eV, and their lifetimes, which would smooth peaks and dips, are left out.", "A reflectance is a flat surface's at normal incidence, and the colour is that of its mirror reflection in daylight. They and ε are means over polarisations. The film is free-standing and has that mean ε, and the sunlight is AM1.5G. The sphere is far smaller than the wavelength, and a value for a range is a mean over photon energy. The dip is the lowest clear local minimum from 390 to 750 nm, and its place is only rough.", "These are the figures of the magnetic order that is given, and can change much with that order. The plasma energy and colour can be far off if the moments are false.", "The lowest plasmon is taken as the first energy at which ε₁ rises through zero with an ε₂ under 2, or under 5 if that zero is sharp. The strongest peak of energy loss can lie far higher. Over 8 eV ε₁ often grazes zero, so the plasmon can be many eV wide, and another zero could have counted. Its energy hasn't been tested against measurement.", "The remaining notes are on the crystal's structure and ground state.", "r²SCAN puts the magnetic metals Cr, Fe and Co too low in energy beside many of their compounds, so one that has been made can seem unstable, most of all where that element is among its competing phases.", "r²SCAN can give a metal moments that are too large, or that the real one lacks, and can choose the wrong order."], "values": {"unscreened_plasma_energy_of_free_electrons_eV": 5.82, "lowest_plasmon_eV": 15.65, "interband_onset_eV": null, "reflectance_percent": {"450 nm": 43, "550 nm": 47, "633 nm": 48, "650 nm": 48}, "permittivity_at_633_nm": {"ε1": 2.0, "ε2": 16}, "dip_in_reflectance": {"wavelength_nm": 470, "reflectance_percent": 43}, "interband_ε2": {"0.5 eV": 41, "0.75 eV": 28, "1 eV": 17, "1.25 eV": 14, "1.5 eV": 16, "2 eV": 15, "3 eV": 15, "5 eV": 8.5}, "colour_CIELAB": {"L*": 74, "a*": -1, "b*": 4, "C*": 4}, "sunlight_absorbed_by_an_opaque_piece_percent": 43, "daylight_through_a_10_nm_film_percent": 28, "absorption_of_a_small_sphere_in_water_um2_per_um3": {"400 to 700 nm": 14, "700 to 1350 nm": 7.4}, "mean_interband_ε2_from_800_to_2500_nm": 22}, "structure": {"cell": {"a": 6.085}, "sites": [["Ti", "8c", 0.25, 0.25, 0.25], ["Mn", "4a", 0, 0, 0], ["Fe", "4b", 0.5, 0.5, 0.5]], "relaxed_in": "r²SCAN", "starting_structure": "a calculated one from the Open Quantum Materials Database"}, "ground_state": {"method": "r²SCAN", "program": "dft", "energy_above_hull_meV_per_atom": 24, "magnetic_order": "ferrimagnetic"}, "notes_on_the_results": {"notes": ["The mean ε₁ first rises through zero at 1.61 eV, but with an ε₂ of 18 that is too damped to count as a plasmon. The lowest zero that is sharp, or has little loss, is the plasmon at 15.65 eV.", "Up to 8 eV, the mean ε₂ of the transitions between bands has local peaks of 24 at 4.0 eV and 4.8 at 7.4 eV. It is already over 1 at 0.3 eV, the lowest energy that is looked at, so no onset is given. A clear window, in which it stays under 1 just above the plasmon, is looked for only where the plasmon lies under 5 eV.", "The absorption of a small sphere of it in water has no strong, clear peak between 0.5 and 5 eV, but rises to 51 μm² per μm³ by 5 eV. The sphere's plasmon needs ε₁ near −3.5 and a small ε₂."]}, "run_times": {"this_property": ["r²SCAN single point with independent-particle optics (4 atoms, 16×16×16 k-mesh, 69 bands, k·p interpolation between the k-points, spin-polarised): 79 s on 4 vCPUs (AMD EPYC)."]}}